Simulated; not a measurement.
{"formula": "C30H24N10O2", "space_group": "P-1", "property": "spin–orbit splittings at the band edges", "method": {"name": "r²SCAN with spin–orbit coupling", "program": "dft", "known_error": "In our tests on 11 semiconductors with no atom heavier than tellurium, r²SCAN's split-off energies were typically 5% under the measured ones (in Carrier and Wei, arXiv:cond-mat/0403409), while its gaps are usually too narrow, and its spin splittings have had only one test against measurement (Sakano et al., arXiv:1205.3005)."}, "notes": ["The bands, and so the gap, were made self-consistent with spin–orbit coupling, with no atom moved.", "The crystal has an inversion, which with time reversal keeps every level twofold, so no band's spins are split.", "Coordinates of k are in the reciprocal axes of the conventional cell.", "The remaining notes are on the crystal's structure and ground state.", "In a crystal of molecules, the gap in r²SCAN+rVV10 was typically 35 to 45% narrower than by G₀W₀ in our tests."], "values": {"r²SCAN_gap_without_the_coupling_eV": 2.1, "r²SCAN_gap_with_the_coupling_eV": 2.1, "valence_top_at": "zone-boundary point k = (0.5, −0.5, 0)", "conduction_bottom_at": "Γ", "valence_spin_splitting_meV": 0, "valence_spin_splitting_coefficient_α_eV_Å": 0, "conduction_spin_splitting_meV": 0, "conduction_spin_splitting_coefficient_α_eV_Å": 0}, "structure": {"cell": {"a": 7.059, "b": 7.511, "c": 12.942, "alpha": 104.75, "beta": 93.39, "gamma": 108.31}, "sites": [["C", "2i", 0.0179, 0.4038, 0.0765], ["C", "2i", 0.1234, 0.8965, 0.2723], ["C", "2i", 0.1634, 0.5657, 0.9462], ["C", "2i", 0.1795, 0.4678, 0.0228], ["C", "2i", 0.1979, 0.9545, 0.1847], ["C", "2i", 0.1934, 0.2142, 0.3739], ["C", "2i", 0.1921, 0.3514, 0.4757], ["C", "2i", 0.236, 0.6052, 0.6032], ["C", "2i", 0.2724, 0.1529, 0.194], ["C", "2i", 0.2699, 0.2854, 0.29], ["C", "2i", 0.2934, 0.812, 0.663], ["C", "2i", 0.3173, 0.0467, 0.8212], ["C", "2i", 0.362, 0.9536, 0.6094], ["C", "2i", 0.3837, 0.1976, 0.7739], ["C", "2i", 0.4104, 0.1491, 0.6661], ["H", "2i", 0.0301, 0.3285, 0.1364], ["H", "2i", 0.0301, 0.1634, 0.5666], ["H", "2i", 0.0627, 0.7421, 0.2671], ["H", "2i", 0.1969, 0.8449, 0.1118], ["H", "2i", 0.2915, 0.6991, 0.846], ["H", "2i", 0.3204, 0.4441, 0.0405], ["H", "2i", 0.3338, 0.2044, 0.1279], ["H", "2i", 0.299, 0.0784, 0.906], ["H", "2i", 0.3239, 0.4417, 0.3013], ["H", "2i", 0.3727, 0.9068, 0.5244], ["H", "2i", 0.4107, 0.3477, 0.82], ["H", "2i", 0.4659, 0.2609, 0.6255], ["O", "2i", 0.3265, 0.6327, 0.8982], ["N", "2i", 0.1081, 0.3003, 0.5595], ["N", "2i", 0.1199, 0.0221, 0.3656], ["N", "2i", 0.1351, 0.4604, 0.642], ["N", "2i", 0.2743, 0.5449, 0.5011], ["N", "2i", 0.2745, 0.8581, 0.7682]], "relaxed_in": "r²SCAN+rVV10", "starting_structure": "a measured one from the Crystallography Open Database"}, "ground_state": {"method": "r²SCAN+rVV10", "program": "dft", "energy_above_hull_meV_per_atom": 218, "magnetic_order": "none"}, "notes_on_the_results": {"notes": ["Without the coupling, neither edge is a threefold level that lies clear of the other bands, so no split-off energy is given.", "The remaining notes are on the crystal's structure and ground state.", "Its volume ends 7% smaller than in the measured structure from which it began. The calculation leaves out thermal and zero-point expansion."]}, "run_times": {"this_property": ["r²SCAN single point, 2 runs (66 atoms): 19 s (18 k-points) and 34 s (80 k-points) on 16 vCPUs (Intel Xeon).", "r²SCAN single point with band energies, 2 runs (66 atoms, 18 k-points): 18 s (bands at 95 k-points) and 22 s (bands at 29 k-points) on 16 vCPUs.", "r²SCAN+SOC single point with band energies (66 atoms, 18 k-points, with a search for the band edges over many further k-points): 45 s on 16 vCPUs (Intel Xeon).", "Together these used 37 vCPU-minutes."]}}